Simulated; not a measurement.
{"formula": "C19H11Cl2CuN3OS2", "space_group": "P-1", "property": "electric field gradients and quadrupole couplings", "method": {"name": "r²SCAN+rVV10", "program": "dft", "known_error": "In our tests on 74 crystals, none a known magnet or with a U, 83 quadrupole couplings lay typically 10% from the measured ones, but small ones can be far off, and in four salts with nearly degenerate d orbitals Fe's Mössbauer splittings were mostly 1.6 to 3 times too large."}, "notes": ["The gradients are for atoms at rest. Vzz is the tensor's principal value of largest size. A coupling is the size of eQVzz/h, for the isotope's tabulated quadrupole moment Q (Stone, IAEA, INDC(NDS)-0833, 2021). A site's number counts its element's sites in the structure's order.", "The gradients are those of the magnetic state, whose order, uneven filling of the orbitals or slight distortion can give a site a gradient or an asymmetry that the structure's symmetry forbids. Where it makes a site's atoms differ, the largest is given. An NQR line leaves out the hyperfine field of that order, which would split it.", "Our tests had no ²H, and no ¹⁴N in a molecule. Where water or a CH₃, NH₃ or NH₄ group turns, a measured coupling is an average, and can be far smaller.", "The remaining notes are on the crystal's structure and ground state.", "r²SCAN binds monovalent Cu in halides too weakly against divalent Cu and the metal, by 0.3 to 0.5 eV for each Cu atom in our tests against measurement. So it makes the real CuCl, CuBr and CuI unstable, and halides with less Cu too stable.", "Without a U, the gap in r²SCAN+rVV10 of a compound with moments on an open d shell can be several times too narrow.", "r²SCAN+rVV10 can choose the wrong magnetic order, or give one to a crystal that really has none."], "caution": "Some of these results are doubtful; see the notes after them.", "structure": {"cell": {"a": 7.851, "b": 10.949, "c": 11.181, "alpha": 110.51, "beta": 92.82, "gamma": 89.99}, "sites": [["Cu", "2i", 0.1008, 0.3734, 0.1002], ["C", "2i", 0.0659, 0.4058, 0.73], ["C", "2i", 0.0926, 0.6437, 0.2415], ["C", "2i", 0.09, 0.8804, 0.6628], ["C", "2i", 0.096, 0.8907, 0.0352], ["C", "2i", 0.1334, 0.7522, 0.5982], ["C", "2i", 0.1884, 0.3384, 0.6481], ["C", "2i", 0.2027, 0.9843, 0.6761], ["C", "2i", 0.2262, 0.7304, 0.8887], ["C", "2i", 0.232, 0.5971, 0.7994], ["C", "2i", 0.2427, 0.9558, 0.0307], ["C", "2i", 0.293, 0.7286, 0.5449], ["C", "2i", 0.3322, 0.6182, 0.1373], ["C", "2i", 0.3393, 0.4051, 0.644], ["C", "2i", 0.3424, 0.7496, 0.2015], ["C", "2i", 0.3629, 0.5365, 0.723], ["C", "2i", 0.3625, 0.9632, 0.6247], ["C", "2i", 0.3766, 0.6165, 0.464], ["C", "2i", 0.4032, 0.8349, 0.5605], ["C", "2i", 0.4727, 0.3393, 0.5634], ["O", "2i", 0.4532, 0.2063, 0.5042], ["N", "2i", 0.087, 0.5325, 0.7998], ["N", "2i", 0.0874, 0.7649, 0.9553], ["N", "2i", 0.1916, 0.5596, 0.1599], ["H", "2i", 0.0342, 0.1015, 0.2966], ["H", "2i", -0.0097, 0.9302, 0.0943], ["H", "2i", 0.0436, 0.6738, 0.5895], ["H", "2i", 0.1695, 0.2365, 0.59], ["H", "2i", 0.1672, 0.0836, 0.7291], ["H", "2i", 0.2766, 0.057, 0.0846], ["H", "2i", 0.3299, 0.5165, 0.4266], ["H", "2i", 0.4245, 0.5615, 0.0733], ["H", "2i", 0.4403, 0.8164, 0.1963], ["H", "2i", 0.4479, 0.0428, 0.6305], ["H", "2i", 0.4812, 0.5894, 0.7255], ["S", "2i", 0.1695, 0.8002, 0.2924], ["S", "2i", 0.3734, 0.8542, 0.9227], ["Cl", "2i", 0.2441, 0.2933, 0.2578], ["Cl", "2i", 0.2702, 0.2914, 0.9371]], "relaxed_in": "r²SCAN+rVV10", "starting_structure": "a measured one from the Crystallography Open Database"}, "values": {"sites": {"Cu": {"Vzz_1e21_V_per_m2": -13.8, "asymmetry": 0.04, "Vzz_axis": "at 81° to its shortest bond (to N)", "isotope": "63Cu", "quadrupole_coupling_size_MHz": 73.6, "highest_NQR_line_MHz": 36.8}, "C1": {"Vzz_1e21_V_per_m2": -2.11, "asymmetry": 0.93}, "C2": {"Vzz_1e21_V_per_m2": -1.54, "asymmetry": 0.16}, "C3": {"Vzz_1e21_V_per_m2": 2.82, "asymmetry": 0.06}, "C4": {"Vzz_1e21_V_per_m2": -2.35, "asymmetry": 0.53}, "C5": {"Vzz_1e21_V_per_m2": 2.86, "asymmetry": 0.22}, "C6": {"Vzz_1e21_V_per_m2": 2.46, "asymmetry": 0.18}, "C7": {"Vzz_1e21_V_per_m2": 2.98, "asymmetry": 0.09}, "C8": {"Vzz_1e21_V_per_m2": -1.48, "asymmetry": 0.15}, "C9": {"Vzz_1e21_V_per_m2": -2.15, "asymmetry": 0.85}, "C10": {"Vzz_1e21_V_per_m2": -2.64, "asymmetry": 0.11}, "C11": {"Vzz_1e21_V_per_m2": 2.16, "asymmetry": 0.36}, "C12": {"Vzz_1e21_V_per_m2": -2.42, "asymmetry": 0.55}, "C13": {"Vzz_1e21_V_per_m2": 3.11, "asymmetry": 0.23}, "C14": {"Vzz_1e21_V_per_m2": -2.5, "asymmetry": 0.25}, "C15": {"Vzz_1e21_V_per_m2": 2.85, "asymmetry": 0.39}, "C16": {"Vzz_1e21_V_per_m2": 2.17, "asymmetry": 0.29}, "C17": {"Vzz_1e21_V_per_m2": 2.25, "asymmetry": 0.41}, "C18": {"Vzz_1e21_V_per_m2": -3.68, "asymmetry": 0.49}, "C19": {"Vzz_1e21_V_per_m2": -3.1, "asymmetry": 0.95}, "O": {"Vzz_1e21_V_per_m2": 14.5, "asymmetry": 0.38, "isotope": "17O", "quadrupole_coupling_size_MHz": 8.96, "highest_NQR_line_MHz": 2.62}, "N1": {"Vzz_1e21_V_per_m2": -5.19, "asymmetry": 0.39, "isotope": "14N", "quadrupole_coupling_size_MHz": 2.57, "highest_NQR_line_MHz": 2.17}, "N2": {"Vzz_1e21_V_per_m2": -5.13, "asymmetry": 0.24, "isotope": "14N", "quadrupole_coupling_size_MHz": 2.54, "highest_NQR_line_MHz": 2.05}, "N3": {"Vzz_1e21_V_per_m2": -5.18, "asymmetry": 0.22, "isotope": "14N", "quadrupole_coupling_size_MHz": 2.56, "highest_NQR_line_MHz": 2.06}, "H1": {"Vzz_1e21_V_per_m2": 2.84, "asymmetry": 0.05, "isotope": "2H", "quadrupole_coupling_size_MHz": 0.197, "highest_NQR_line_MHz": 0.15}, "H2": {"Vzz_1e21_V_per_m2": 2.88, "asymmetry": 0.06, "isotope": "2H", "quadrupole_coupling_size_MHz": 0.199, "highest_NQR_line_MHz": 0.153}, "H3": {"Vzz_1e21_V_per_m2": 2.83, "asymmetry": 0.04, "isotope": "2H", "quadrupole_coupling_size_MHz": 0.196, "highest_NQR_line_MHz": 0.149}, "H4": {"Vzz_1e21_V_per_m2": 2.85, "asymmetry": 0.08, "isotope": "2H", "quadrupole_coupling_size_MHz": 0.197, "highest_NQR_line_MHz": 0.152}, "H5": {"Vzz_1e21_V_per_m2": 2.82, "asymmetry": 0.07, "isotope": "2H", "quadrupole_coupling_size_MHz": 0.195, "highest_NQR_line_MHz": 0.15}, "H6": {"Vzz_1e21_V_per_m2": 2.69, "asymmetry": 0.08, "isotope": "2H", "quadrupole_coupling_size_MHz": 0.186, "highest_NQR_line_MHz": 0.143}, "H7": {"Vzz_1e21_V_per_m2": 2.74, "asymmetry": 0.07, "isotope": "2H", "quadrupole_coupling_size_MHz": 0.189, "highest_NQR_line_MHz": 0.145}, "H8": {"Vzz_1e21_V_per_m2": 2.95, "asymmetry": 0.05, "isotope": "2H", "quadrupole_coupling_size_MHz": 0.204, "highest_NQR_line_MHz": 0.156}, "H9": {"Vzz_1e21_V_per_m2": 2.93, "asymmetry": 0.06, "isotope": "2H", "quadrupole_coupling_size_MHz": 0.202, "highest_NQR_line_MHz": 0.155}, "H10": {"Vzz_1e21_V_per_m2": 2.94, "asymmetry": 0.06, "isotope": "2H", "quadrupole_coupling_size_MHz": 0.203, "highest_NQR_line_MHz": 0.155}, "H11": {"Vzz_1e21_V_per_m2": 2.55, "asymmetry": 0.09, "isotope": "2H", "quadrupole_coupling_size_MHz": 0.176, "highest_NQR_line_MHz": 0.136}, "S1": {"Vzz_1e21_V_per_m2": 15.5, "asymmetry": 0.35, "isotope": "33S", "quadrupole_coupling_size_MHz": 26.0, "highest_NQR_line_MHz": 13.3}, "S2": {"Vzz_1e21_V_per_m2": 15.5, "asymmetry": 0.28, "isotope": "33S", "quadrupole_coupling_size_MHz": 26.0, "highest_NQR_line_MHz": 13.2}, "Cl1": {"Vzz_1e21_V_per_m2": 6.74, "asymmetry": 0.15, "isotope": "35Cl", "quadrupole_coupling_size_MHz": 13.3, "highest_NQR_line_MHz": 6.68}, "Cl2": {"Vzz_1e21_V_per_m2": 12.9, "asymmetry": 0.03, "isotope": "35Cl", "quadrupole_coupling_size_MHz": 25.4, "highest_NQR_line_MHz": 12.7}}}, "ground_state": {"method": "r²SCAN+rVV10", "program": "dft", "energy_above_hull_meV_per_atom": 285, "magnetic_order": "antiferromagnetic", "kind_of_order_is_decided_in_this_method": false}, "notes_on_the_results": {"notes": ["By Löwdin's projections, Cu's d orbitals hold 9.32 electrons, and dxy + dx²−y² − (dxz + dyz)/2 − dz² is −0.54, with z along the axis of Vzz. These counts move charge from anions to cations, so they compare only between sites with like neighbours, and to about 0.03 electron. A positive imbalance makes Vzz more positive, but uneven p orbitals, which aren't counted, often outweigh it.", "Where the asymmetry is near 1, Vzz's sign and axis say little.", "The remaining notes are on the crystal's structure and ground state.", "Its volume ends 5% smaller than in the measured structure from which it began. The calculation leaves out thermal and zero-point expansion.", "The magnetic order is undecided, since the lowest states are too close to rank with confidence."]}, "run_times": {"this_property": ["r²SCAN+rVV10 single point with electric field gradients (78 atoms, 48 k-points, spin-polarised): 8.7 min on 16 vCPUs (Intel Xeon).", "r²SCAN+rVV10 single point (78 atoms, 48 k-points, spin-polarised): 10 min on 16 vCPUs (Intel Xeon).", "Together these used 5.1 vCPU-hours."]}}